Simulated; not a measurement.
{"formula": "AgRhSe2", "space_group": "P6_3/mmc", "property": "spin–orbit splittings at the band edges", "method": {"name": "r²SCAN with spin–orbit coupling", "program": "dft", "known_error": "In our tests on 11 semiconductors with no atom heavier than tellurium, r²SCAN's split-off energies were typically 5% under the measured ones (in Carrier and Wei, arXiv:cond-mat/0403409), while its gaps are usually too narrow, and its spin splittings have had only one test against measurement (Sakano et al., arXiv:1205.3005)."}, "notes": ["The bands, and so the gap, were made self-consistent with spin–orbit coupling, with no atom moved.", "The crystal has an inversion, which with time reversal keeps every level twofold, so no band's spins are split.", "Coordinates of k are in the reciprocal axes of the conventional cell.", "The remaining notes are on the crystal's structure and ground state.", "r²SCAN puts Cu's and Ag's filled d levels too high, so such a compound's gap is typically 0.6 to 1.1 eV too narrow, and can close."], "structure": {"cell": {"a": 3.704, "c": 15.034}, "sites": [["Ag", "2c", "1/3", "2/3", 0.25], ["Rh", "2a", 0, 0, 0], ["Se", "4f", "1/3", "2/3", 0.0842]], "relaxed_in": "r²SCAN", "starting_structure": "a calculated one from the Alexandria database"}, "values": {"r²SCAN_gap_without_the_coupling_eV": 0.41, "r²SCAN_gap_with_the_coupling_eV": 0.31, "valence_top_at": "Γ", "conduction_bottom_at": "near k = (0.31, 0, 0)", "valence_spin_splitting_meV": 0, "valence_spin_splitting_coefficient_α_eV_Å": 0, "conduction_spin_splitting_meV": 0, "conduction_spin_splitting_coefficient_α_eV_Å": 0}, "ground_state": {"method": "r²SCAN", "program": "dft", "energy_above_hull_meV_per_atom": 32, "magnetic_order": "none"}, "notes_on_the_results": {"notes": ["Without the coupling, neither edge is a threefold level that lies clear of the other bands, so no split-off energy is given."]}, "run_times": {"this_property": ["r²SCAN+SOC single point with band energies (8 atoms, 128 k-points, with a search for the band edges over many further k-points): 11 s on 16 vCPUs (AMD EPYC)."]}}